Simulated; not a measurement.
{"formula": "RuIrO4", "space_group": "Cmmm", "property": "phonon-limited electrical resistivity", "method": {"name": "An attempt at harmonic phonons and their coupling to the electrons by linear response in r²SCAN, without spin–orbit coupling, and then at the Boltzmann equation, whose result our own script scales to the converged plasma energy", "program": "dft", "known_error": "In our tests it gave 0.35 to 1.6 times the measured resistivities of 37 compounds, and typically 0.85 times."}, "notes": ["Spin–orbit coupling is left out, which may matter with Ir.", "The remaining notes are on the crystal's structure and ground state.", "Without a U, r²SCAN can turn an insulating oxide or halide with moments into a metal.", "The magnetic orders were compared without spin–orbit coupling, which is strong on Ru, and can change which is lowest.", "r²SCAN can give a metal moments that are too large, or that the real one lacks, and can choose the wrong order."], "caution": "Some of these results are doubtful; see the notes after them.", "values": {"resistivity_300K_microohm_cm": null}, "structure": {"cell": {"a": 6.344, "b": 6.348, "c": 3.137}, "sites": [["Ru", "2a", 0, 0, 0], ["Ir", "2c", 0.5, 0, 0.5], ["O", "4g", 0.307, 0, 0], ["O", "4j", 0, 0.1919, 0.5]], "relaxed_in": "r²SCAN", "starting_structure": "a calculated one from the Open Quantum Materials Database"}, "ground_state": {"method": "r²SCAN", "program": "dft", "energy_above_hull_meV_per_atom": 0, "magnetic_order": "antiferromagnetic"}, "notes_on_the_results": {"notes": ["No value is given. The ground state has moments, which a run in PBEsol didn't keep, and this calculation is of the crystal without them.", "The run's numbers follow all the same. They may be far off.", "The DFT code relaxed the crystal again in r²SCAN, where its volume is 0.3% smaller. Linear response gave its harmonic phonons and their coupling to the electrons, on a mesh that stands for a supercell 11 Å wide. The electrons' smearing of 0.4 eV, with which the phonons were calculated, can hide a weak charge-density wave. For the sums over the Fermi surface, the phonons and their coupling were interpolated onto a much denser mesh.", "By the Boltzmann equation, phonons give a perfect crystal 13.1 μΩ cm at 300 K, as the inverse of its mean conductivity. It is 11.8 along a, 13.1 along b and 14.9 along c.", "Carriers, in r²SCAN: a plasma energy of 3.46 eV, 0.47 states per eV per atom at the Fermi level, and a root mean square speed of 0.32 × 10⁶ m/s. The plasma energy is a root mean square over directions. It is 3.62 along a, 3.42 along b and 3.33 along c. The density of states is averaged over much less than 0.1 eV, and a mean over that range differs from it.", "Scattering: λ = 0.20, and λ_tr = 0.22 with each collision counted by how much it turns the current. Half of λ_tr comes from phonons under 66.0 meV. The lifetime, by Drude's formula, is 31.1 fs.", "In μΩ cm, the resistivity is 1207 λ_tr over the square of the plasma energy in eV, times 0.66 for how fully 300 K excites the phonons, and times 0.91 for the rest: the current favours the states that scatter least, and the bands change within kT of the Fermi level. With only the temperature and the phonons' excitation changed, as in Ziman's formula, it rises by 0.566% per K at 300 K, and falls to 0.63 μΩ cm at 77 K, where that formula errs high. Half of the resistivity at 77 K comes from phonons under 20.6 meV.", "The mean free path, weighted by the current, is 12.4 nm. A square wire 8 nm wide along a, the best of three directions at right angles, would have 19.0 μΩ cm, if its walls scatter every electron diffusely. Wires in other directions may differ: in our two tests on cubic metals, they gave up to 7% more in NiAl, and about twice as much in ReO₃.", "By Drude's formula, the resistivity is scaled from the plasma energy on the Fermi surface's mesh to the converged one. The mean free path isn't scaled, and its change with the mesh isn't given. With an eighth of the points on the mesh for the Fermi surface, the resistivity comes out within 1%, and the wire's differs by under 1%. The full mesh's density of states is within 3% of the converged one. The phonons' own mesh wasn't refined. At q = (0, 0, 0.5), q = (0, 1, 0.5) and q = (0.5, 0.5, 0) in the reciprocal axes of the cell that is given, where a distortion would double the primitive cell, the phonons are merely interpolated, so an instability there could be missed.", "The remaining notes are on the crystal's structure and ground state.", "The crystal's relaxation began in space group P2/m with 6 atoms in the primitive cell, and ended within 0.03 Å of the higher symmetry of space group Cmmm."]}, "run_times": {"this_property": ["r²SCAN single point, 2 runs (6 atoms): 4 s (144 k-points) and 9 s (1,440 k-points) on 4 vCPUs (AMD EPYC).", "r²SCAN relaxation (6 atoms, 600 k-points, 6 steps): 9 s on 4 vCPUs (AMD EPYC).", "r²SCAN DFPT electron–phonon coupling with its ground state, Boltzmann resistivity and Eliashberg equations (6 atoms, 648 k-points, 24-point q-mesh, 12,288-point fine k- and q-mesh): 32 min on 60 vCPUs (Intel Xeon).", "Together these used 32 vCPU-hours."]}}